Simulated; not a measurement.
{"material": "amorphous Al₀.₇Sm₀.₃O₁.₅ on SiGe", "family": "amorphous insulators on silicon, germanium and other cubic channels", "design": {"channel": "SiGe", "host": "Al", "guest": "Sm", "share": 0.3, "nitrogen": 0}, "what": "one cell of amorphous Al₀.₇Sm₀.₃O₁.₅", "formula": "Al32Sm14O69", "method": "Quenched from the melt with the learned potential PET-MAD, which also gave the vibrations, and relaxed with its cell in r²SCAN (our DFT code). The gap with vibrations is from one snapshot, so its difference from the gap at rest is noisy. A gap is at Γ. It passes over one filled level for every 20 anions, and up to as many empty ones that are spread over fewer than ten atoms. Our DFT code is version 0.2.0, and VASP is version 6.6.1, in our patched build r10. PET-MAD gives forces in two ways, as the gradient of its energy and by a quicker direct prediction, which needn't agree with it. This cell was quenched with the gradient, and the glasses in the method's own check against measurements with the direct forces. The optical permittivity is from r²SCAN in VASP.", "check_against_measurements": {"summary": "This method failed its check, against internal photoemission from one group on 12 channels and photoemission from seven groups on silicon. Between channels, a change in the insulator's conduction edge over the channel's valence edge was 0.68 eV off (root mean square), where 0.5 was allowed and predicting no change gives 0.70. A change of insulator was 0.69 eV off for electrons, against 0.64, and 0.87 for holes, against 0.92. Without silica, both were about twice as far off as predicting no change. Against internal photoemission, the conduction edges of insulators other than silica lay 0.5 eV too low on silicon, on average, and 0.5 eV too high on germanium. Barriers for holes were 0.7 eV too high on average, and Al₂O₃'s and HfO₂'s on silicon 0.9 to 2.3 eV too high. Nine of the alloy channels weren't compared, SiGe among them. The channel's gap, which the barrier for electrons subtracts, is unchecked, as are the density, the permittivity and the bonds.", "properties": {}}, "known_limit": "Where our DFT code holds a lanthanide's 4f shell in the core, it uses pslibrary's PAW files with an added f projector. That projector was set by agreement with VASP, so a repeat in VASP isn't wholly independent.", "caveats": ["The learned potential treated Sm as Y. DFT has Sm with its 4f shell in the core, so the edges leave out any 4f levels.", "By our own rule, a cell is partly crystallised if its cations' strongest Bragg peak is over half a perfect crystal's. Glassy ones have 0.15 to 0.4 of it, and some lie between.", "The hybrid's gaps of these glasses can miss those of real films by about 2 eV either way. Silica's is 9.9 eV against a measured 8.9 (Afanas'ev and Stesmans, 2000)."], "quench_ps": 13.8, "partly_crystallised": false, "density_g_cm3": 4.476, "optical_permittivity_zz": 3.027, "gap_ev": {"r2scan": 4.177, "hse06": 5.214, "dielectric_dependent_pbe0": 6.717, "dielectric_dependent_pbe0_with_vibrations": 6.436}, "cations": {"Al": {"anions_around": 4.406, "median_bond_angstrom": 1.792}, "Sm": {"anions_around": 6.643, "median_bond_angstrom": 2.358}}, "largest_force_left_ev_angstrom": 0.018, "structure_from_learned_potential": {"lattice_angstrom": [[11.373, 0.0, 0.0], [0.0, 11.373, 0.0], [0.0, 0.0, 11.373]], "sites_fractional": [["O", 0.7266, 0.1498, 0.2576], ["O", 0.597, 0.3197, 0.3277], ["O", 0.6364, 0.4079, 0.7086], ["O", 0.44, 0.734, 0.9888], ["Al", 0.8401, 0.4778, 0.2443], ["Al", 0.9766, 0.2087, 0.7353], ["Al", 0.3254, 0.4653, 0.4857], ["Al", 0.3064, 0.6341, 0.6762], ["O", 0.1674, 0.1163, 0.0838], ["Sm", 0.7948, 0.684, 0.8608], ["O", 0.3193, 0.2855, 0.251], ["Al", 0.5866, 0.7069, 0.6048], ["Sm", 0.9871, 0.3545, 0.4619], ["O", 0.3332, 0.9124, 0.1213], ["Al", 0.5626, 0.7509, 0.0926], ["Sm", 0.5305, 0.1563, 0.883], ["Al", 0.4687, 0.6287, 0.8661], ["O", 0.0277, 0.1031, 0.839], ["O", 0.0822, 0.9771, 0.5664], ["Al", 0.0264, 0.7441, 0.9806], ["O", 0.1911, 0.1249, 0.4321], ["Al", 0.4542, 0.3633, 0.3007], ["O", 0.8707, 0.4398, 0.6013], ["Al", 0.3806, 0.3889, 0.7566], ["O", 0.5603, 0.8891, 0.1798], ["O", 0.4221, 0.244, 0.7396], ["Al", 0.0989, 0.6254, 0.5495], ["Sm", 0.1808, 0.4447, 0.2129], ["O", 0.239, 0.3748, 0.8141], ["O", 0.9874, 0.9982, 0.3693], ["O", 0.8225, 0.6192, 0.3012], ["O", 0.4599, 0.4553, 0.8803], ["O", 0.2859, 0.4902, 0.0542], ["Al", 0.0668, 0.2051, 0.1611], ["O", 0.9841, 0.7762, 0.3218], ["O", 0.2712, 0.7851, 0.6652], ["O", 0.3632, 0.2428, 0.9865], ["O", 0.8223, 0.225, 0.7221], ["O", 0.1839, 0.7346, 0.0091], ["Al", 0.281, 0.9977, 0.4492], ["Al", 0.7305, 0.2518, 0.3844], ["Al", 0.6331, 0.4447, 0.8603], ["O", 0.095, 0.277, 0.2932], ["Sm", 0.9354, 0.4471, 0.9925], ["O", 0.6741, 0.1982, 0.5171], ["O", 0.0369, 0.7626, 0.5599], ["O", 0.3117, 0.6174, 0.8358], ["O", 0.9732, 0.8626, 0.0664], ["Al", 0.2598, 0.7198, 0.3733], ["O", 0.3672, 0.4855, 0.6352], ["Al", 0.2382, 0.2629, 0.3858], ["Al", 0.3071, 0.8387, 0.9889], ["Sm", 0.7935, 0.5769, 0.4926], ["O", 0.5843, 0.861, 0.6097], ["O", 0.6936, 0.7882, 0.0173], ["O", 0.7309, 0.028, 0.0116], ["O", 0.9871, 0.781, 0.8366], ["O", 0.9939, 0.5021, 0.2149], ["Al", 0.0151, 0.628, 0.311], ["Al", 0.4202, 0.8882, 0.2477], ["O", 0.8104, 0.3967, 0.3723], ["Sm", 0.8378, 0.778, 0.1816], ["O", 0.3831, 0.0146, 0.3273], ["Al", 0.7878, 0.381, 0.714], ["O", 0.2072, 0.8624, 0.405], ["O", 0.033, 0.2158, 0.5925], ["O", 0.2712, 0.9192, 0.8615], ["O", 0.5204, 0.9554, 0.8885], ["Sm", 0.4198, 0.9012, 0.7201], ["O", 0.8106, 0.9925, 0.6061], ["O", 0.6039, 0.0981, 0.713], ["O", 0.9991, 0.5588, 0.4515], ["Al", 0.7326, 0.8744, 0.6582], ["Al", 0.7362, 0.1224, 0.6368], ["O", 0.0872, 0.5441, 0.9129], ["O", 0.7941, 0.4115, 0.1182], ["Al", 0.6622, 0.916, 0.9275], ["O", 0.0146, 0.3402, 0.8121], ["O", 0.7442, 0.7068, 0.6421], ["O", 0.5934, 0.6349, 0.4679], ["O", 0.62, 0.6001, 0.8907], ["Al", 0.1132, 0.457, 0.7866], ["Al", 0.8709, 0.0711, 0.2899], ["Sm", 0.1752, 0.2217, 0.9195], ["Al", 0.032, 0.0982, 0.4841], ["Al", 0.5108, 0.632, 0.334], ["Al", 0.4027, 0.3922, 0.0186], ["O", 0.1881, 0.4057, 0.4356], ["O", 0.412, 0.5083, 0.3547], ["O", 0.8035, 0.4685, 0.8479], ["Sm", 0.3509, 0.1135, 0.1473], ["Al", 0.6605, 0.0226, 0.1641], ["O", 0.383, 0.3088, 0.4593], ["O", 0.2568, 0.6247, 0.5005], ["Al", 0.0462, 0.8687, 0.439], ["O", 0.9362, 0.1276, 0.1541], ["O", 0.0788, 0.3256, 0.0598], ["O", 0.5826, 0.6477, 0.2017], ["O", 0.8908, 0.1849, 0.4095], ["O", 0.7846, 0.9481, 0.2336], ["Al", 0.2249, 0.5937, 0.9588], ["Sm", 0.9269, 0.0236, 0.9939], ["O", 0.7494, 0.8704, 0.8114], ["O", 0.3694, 0.0203, 0.575], ["O", 0.5426, 0.1198, 0.1088], ["Sm", 0.4861, 0.1794, 0.5735], ["O", 0.907, 0.6459, 0.0227], ["O", 0.488, 0.3947, 0.1444], ["Sm", 0.6474, 0.2891, 0.1326], ["Sm", 0.1126, 0.8732, 0.7214], ["O", 0.4761, 0.6816, 0.7117], ["O", 0.1408, 0.5581, 0.6774], ["O", 0.6295, 0.3104, 0.9415], ["O", 0.1715, 0.6309, 0.2831], ["O", 0.4045, 0.7521, 0.3261]]}, "structure_after_r2scan": {"lattice_angstrom": [[11.525, -0.275, -0.063], [-0.275, 11.576, -0.088], [-0.063, -0.088, 11.332]], "sites_fractional": [["O", 0.7159, 0.1497, 0.2504], ["O", 0.5809, 0.3048, 0.3322], ["O", 0.6382, 0.4086, 0.6994], ["O", 0.4432, 0.7329, 0.9915], ["Al", 0.8351, 0.4746, 0.2463], ["Al", 0.968, 0.2045, 0.7288], ["Al", 0.3236, 0.4732, 0.4818], ["Al", 0.3068, 0.633, 0.6779], ["O", 0.1561, 0.1115, 0.0774], ["Sm", 0.799, 0.6856, 0.8655], ["O", 0.317, 0.2881, 0.2479], ["Al", 0.5919, 0.7068, 0.6077], ["Sm", 0.9823, 0.3522, 0.4542], ["O", 0.3324, 0.9063, 0.127], ["Al", 0.5623, 0.7568, 0.0973], ["Sm", 0.5189, 0.1542, 0.8783], ["Al", 0.4712, 0.6286, 0.8658], ["O", 0.0244, 0.1002, 0.8251], ["O", 0.1218, 0.9756, 0.558], ["Al", 0.0327, 0.7499, 0.9945], ["O", 0.2065, 0.1296, 0.433], ["Al", 0.4504, 0.3679, 0.3012], ["O", 0.8735, 0.4346, 0.604], ["Al", 0.3769, 0.39, 0.7484], ["O", 0.5571, 0.8928, 0.1817], ["O", 0.418, 0.2497, 0.7298], ["Al", 0.1023, 0.6332, 0.5512], ["Sm", 0.1795, 0.445, 0.2123], ["O", 0.2357, 0.3766, 0.8005], ["O", 0.9849, 0.0023, 0.386], ["O", 0.83, 0.6144, 0.3041], ["O", 0.4574, 0.4553, 0.8756], ["O", 0.288, 0.4917, 0.0488], ["Al", 0.0635, 0.1986, 0.1597], ["O", 0.985, 0.7745, 0.3274], ["O", 0.274, 0.7792, 0.6696], ["O", 0.359, 0.2483, 0.9853], ["O", 0.8164, 0.2251, 0.7206], ["O", 0.1886, 0.7314, 0.0081], ["Al", 0.2765, 0.9942, 0.4558], ["Al", 0.7229, 0.2469, 0.38], ["Al", 0.6292, 0.4455, 0.8526], ["O", 0.0972, 0.2645, 0.2952], ["Sm", 0.9342, 0.4432, 0.9917], ["O", 0.6742, 0.1924, 0.5145], ["O", 0.042, 0.7673, 0.5637], ["O", 0.316, 0.6167, 0.8364], ["O", 0.9774, 0.8603, 0.0829], ["Al", 0.2588, 0.7202, 0.3688], ["O", 0.3648, 0.4918, 0.6327], ["Al", 0.2379, 0.2685, 0.3828], ["Al", 0.315, 0.8343, 0.9916], ["Sm", 0.7932, 0.5717, 0.4995], ["O", 0.5973, 0.8578, 0.6088], ["O", 0.6921, 0.7893, 0.0192], ["O", 0.7345, 0.0248, 0.0203], ["O", 0.994, 0.7961, 0.8531], ["O", 0.9888, 0.4892, 0.227], ["Al", 0.0087, 0.6262, 0.3132], ["Al", 0.4206, 0.891, 0.2534], ["O", 0.7945, 0.3968, 0.3716], ["Sm", 0.83, 0.7794, 0.1926], ["O", 0.3836, 0.0139, 0.3342], ["Al", 0.7854, 0.3776, 0.7131], ["O", 0.2084, 0.8589, 0.3965], ["O", 0.03, 0.2071, 0.5877], ["O", 0.2828, 0.92, 0.8698], ["O", 0.5298, 0.9489, 0.8892], ["Sm", 0.4343, 0.9, 0.7159], ["O", 0.8116, 0.9994, 0.6154], ["O", 0.5937, 0.0939, 0.7052], ["O", 0.9998, 0.5626, 0.4561], ["Al", 0.7411, 0.8761, 0.6647], ["Al", 0.7281, 0.1194, 0.6354], ["O", 0.0919, 0.5365, 0.9084], ["O", 0.7859, 0.4186, 0.1156], ["Al", 0.667, 0.9157, 0.9312], ["O", 0.0123, 0.336, 0.8057], ["O", 0.7475, 0.7103, 0.6499], ["O", 0.593, 0.6382, 0.4691], ["O", 0.6195, 0.5979, 0.8874], ["Al", 0.1122, 0.454, 0.7791], ["Al", 0.8687, 0.0726, 0.2961], ["Sm", 0.1701, 0.2249, 0.9124], ["Al", 0.0615, 0.0935, 0.4906], ["Al", 0.5099, 0.6396, 0.3356], ["Al", 0.4011, 0.3966, 0.0165], ["O", 0.1876, 0.409, 0.4295], ["O", 0.4115, 0.514, 0.3509], ["O", 0.7999, 0.468, 0.8457], ["Sm", 0.3442, 0.11, 0.1477], ["Al", 0.6584, 0.0242, 0.1647], ["O", 0.3776, 0.3231, 0.4567], ["O", 0.2568, 0.628, 0.4966], ["Al", 0.0522, 0.8676, 0.4384], ["O", 0.934, 0.1183, 0.158], ["O", 0.0747, 0.3197, 0.0624], ["O", 0.5894, 0.6608, 0.2085], ["O", 0.8738, 0.1938, 0.3964], ["O", 0.7769, 0.9507, 0.248], ["Al", 0.2267, 0.5929, 0.9561], ["Sm", 0.9313, 0.0111, 0.9878], ["O", 0.761, 0.878, 0.8192], ["O", 0.3712, 0.0169, 0.5768], ["O", 0.5364, 0.1127, 0.0977], ["Sm", 0.4821, 0.1845, 0.5568], ["O", 0.9183, 0.6436, 0.0269], ["O", 0.4857, 0.4013, 0.1451], ["Sm", 0.6385, 0.2889, 0.1297], ["Sm", 0.1262, 0.879, 0.7309], ["O", 0.4805, 0.6837, 0.7126], ["O", 0.1414, 0.5594, 0.675], ["O", 0.6236, 0.3133, 0.932], ["O", 0.1636, 0.6339, 0.2794], ["O", 0.4047, 0.7533, 0.3262]]}, "run_times": ["r²SCAN and HSE06 on the channel's crystal in our DFT code (8 atoms): 40 s on 16 vCPUs (AMD EPYC).", "melt and quench of the insulator on the channel with PET-MAD, 10 runs (229 atoms): 768 to 1,662 s each on 16 vCPUs (AMD EPYC, Intel Xeon).", "r²SCAN relaxation of the stack in our DFT code, 10 runs (229 atoms): 138 to 386 s each on 16 vCPUs (AMD EPYC, Intel Xeon).", "melt, quench and vibrations of the glass with PET-MAD, on its energy's gradient, 6 runs (115 atoms): 4,129 to 4,262 s each on 4 vCPUs (AMD EPYC).", "r²SCAN relaxation of the glass in our DFT code, 6 runs (115 atoms): 127 to 180 s each on 16 vCPUs (AMD EPYC, Intel Xeon).", "levels of the glass in our DFT code, once with HSE06 and twice with dielectric-dependent PBE0, 6 runs (115 atoms): 174 to 303 s each on 16 vCPUs (AMD EPYC, Intel Xeon)."]}